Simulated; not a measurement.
{"formula": "Sc2TiCu", "space_group": "P4/mmm", "property": "altermagnetism and spin splitting", "method": {"name": "r²SCAN", "program": "dft", "known_error": "Its classing of a given order agreed with a second analysis for all 137 antiferromagnets in our tests, so it is as sure as the calculated order and structure."}, "notes": ["In the calculated order, spins are opposed in all of the Ti–Ti pairs at 3.16 Å and in none at 4.47 Å. The real crystal's pattern can be another.", "The remaining notes are on the crystal's structure and ground state.", "r²SCAN can give a metal moments that are too large, or that the real one lacks, and can choose the wrong order."], "structure": {"cell": {"a": 3.162, "c": 7.662}, "sites": [["Sc", "2g", 0, 0, 0.2789], ["Ti", "1c", 0.5, 0.5, 0], ["Cu", "1d", 0.5, 0.5, 0.5]], "relaxed_in": "r²SCAN", "starting_structure": "a calculated one from the Alexandria database"}, "values": {"is_altermagnet": false, "largest_spin_moment_within_a_sphere_μB": 1.29}, "ground_state": {"method": "r²SCAN", "program": "dft", "energy_above_hull_meV_per_atom": 98, "magnetic_order": "antiferromagnetic"}, "notes_on_the_results": {"notes": ["It isn't an altermagnet, since a translation takes one spin's atoms to the other's, which makes the two spins' bands the same at every k-point. None of the orders that were searched is one."]}}